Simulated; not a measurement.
{"formula": "La2Cu2O5", "space_group": "C2/c", "property": "vacancy", "of": {"defect": "La vacancy", "charge": 0}, "method": {"name": "r²SCAN supercell, relaxed in a fixed cell", "program": "dft", "known_error": "In 25 pure metals the vacancy's energy was 0.3 eV from the measured one on average and up to 1.1 eV off, and five vacancies other than O's in compounds with a gap were 0.2 to 1.1 eV too low; no alloy or metallic compound was checked, and of magnetic compounds only two oxides, whose O vacancies were 0.3 and 0.9 eV too high."}, "notes": ["Only the neutral defect was calculated, though in a crystal with a gap a charged one may cost less.", "An element's sites are numbered in the order in which the structure lists them.", "The remaining notes are on the crystal's structure and ground state.", "A real form can lie above another if it is made at high pressure or temperature. DFT can also misrank two forms, as r²SCAN puts rutile above anatase, and hcp Co above bcc.", "r²SCAN can choose the wrong magnetic order, or give one to a crystal that really has none."], "caution": "Some of these results are doubtful; see the notes after them.", "values": {"formation_energy_with_its_atom_put_in_its_element_eV": null, "element_as": null, "change_of_net_moment_muB": null}, "structure": {"cell": {"a": 13.886, "b": 3.752, "c": 27.433, "beta": 102.6}, "sites": [["La", "8f", 0.1235, 0.2439, 0.4023], ["La", "8f", 0.1371, 0.2768, 0.2683], ["La", "8f", 0.1538, 0.2947, 0.1353], ["Cu", "8f", 0.0069, 0.2288, 0.6806], ["Cu", "8f", 0.0137, 0.2537, 0.5392], ["Cu", "8f", 0.1845, 0.1212, 0.0288], ["O", "4e", 0, 0.7721, 0.25], ["O", "8f", 0.0076, 0.272, 0.1808], ["O", "8f", 0.0119, 0.2415, 0.6098], ["O", "8f", 0.0406, 0.245, 0.035], ["O", "8f", 0.1726, 0.2767, 0.9618], ["O", "8f", 0.1716, 0.1962, 0.8378], ["O", "8f", 0.1874, 0.2095, 0.7084], ["O", "8f", 0.2029, 0.1868, 0.5863]], "relaxed_in": "r²SCAN", "starting_structure": "a calculated one from the Materials Project"}, "ground_state": {"method": "r²SCAN", "program": "dft", "energy_above_hull_meV_per_atom": 33, "magnetic_order": "antiferromagnetic"}, "notes_on_the_results": {"notes": ["Those differ slightly, which adds to the error of any difference between the runs, and can by itself fail a check.", "Its energy isn't settled. Of the 174 atoms over 5.0 Å away, it moves 2 by more than the 0.5 Å that is allowed. The largest such move is Cu's 0.68 Å, so the supercell may be too small for it, or the crystal unstable. It changes the moments of atoms over 5.0 Å away by up to 0.4 μB, so the supercell has left the crystal's magnetic state. In a supercell of 216 atoms that repeats every 8.9 Å, the calculation gave 8.94 eV for the vacancy on La1, against double hcp La (space group P6_3/mmc). Relaxed again without the vacancy, the supercell stays 0.08 eV above the undistorted crystal, so the vacancy is set against the undistorted one, with only 0.05 eV taken off for that. The cell's net moment changed by 3.00 μB. A lone vacancy's energy in this crystal may be very different, so nothing here counts as a value. A learned potential (PET-OMat) gave DFT its first guess. 24 further starting structures for DFT, on three of the sites, had a new bond between two of the vacancy's anions, or one anion moved into the empty site. One of the first kind gave the lowest form, though those anions moved apart again. Such a starting structure might lower another site too.", "The remaining notes are on the crystal's structure and ground state.", "Another structure of this formula, a measured one (COD 2005541) in space group Pbam, lies 18 meV per atom below the crystal.", "Without a U, the gap in r²SCAN of a compound with moments on an open d shell can be several times too narrow."]}, "run_times": {"this_property": ["Choice of a supercell: 1 s on 16 vCPUs (AMD EPYC).", "The learned potential PET-OMat, relaxations of a supercell with a vacancy (215 atoms, 6 defect positions): 13 min on 16 vCPUs (AMD EPYC).", "r²SCAN relaxation in a fixed cell, 36 runs (6 k-points, spin-polarised): from 7.2 min (215 atoms, 2 steps) to 51 min (215 atoms, 24 steps) on 16 vCPUs (AMD EPYC), summing to 16 h.", "r²SCAN single point, 53 runs (spin-polarised): from 57 s (108 atoms, 12 k-points) to 20 min (215 atoms, 18 k-points) on 16 vCPUs (AMD EPYC), summing to 7.9 h.", "r²SCAN relaxation in a fixed cell, unfinished, 2 runs (215 atoms, 6 k-points, spin-polarised): 8.5 h each on 16 vCPUs (AMD EPYC).", "r²SCAN single point (215 atoms, 6 k-points, spin-polarised): 3.0 h on 16 vCPUs (AMD EPYC).", "Together these used 708 vCPU-hours.", "Its runs, timed or not, include those on the perfect crystal, but not any shared ones behind its element's energy."]}}